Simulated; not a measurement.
{"formula": "Sr4P2IBr", "space_group": "R-3m", "property": "effective masses", "method": {"name": "r²SCAN+rVV10 without spin–orbit coupling or phonons, as the bare bands' conductivity masses, averaged over each edge's carriers at 300 K", "program": "The DFT code and BoltzTraP2 26.3.1", "known_error": "We have no test on bands as narrow as its holes', whose masses depend strongly on the functional, and whose real carriers often hop as small polarons, while in our tests the electrons' masses of 12 semiconductors were 8% off HSE06's."}, "notes": ["A carrier's mass is the harmonic mean over directions.", "The distance to the next band is the least at one k-point, among the states within 0.1 eV of the edge.", "Spin–orbit coupling on its heavy atoms can change the masses markedly.", "Spin–orbit coupling splits a degenerate valence top, and can make the holes' density-of-states mass lighter.", "Coordinates of k are in the reciprocal axes of the conventional cell.", "The remaining notes are on the crystal's structure and ground state.", "The gap in r²SCAN+rVV10 is typically 20 to 30% too narrow, by our tests."], "values": {"electron_mass_mₑ": 0.45, "electron_masses_by_direction_mₑ": {"in the ab plane": 0.44, "along c": 0.46}, "electron_density_of_states_mass_mₑ": 1.1, "effective_density_of_conduction_states_at_300_K_per_cm3": 2.8e+19, "conduction_bottom_at": "zone-boundary point k = (0, 0.5, 1)", "distance_to_the_next_conduction_band_eV": 0.55, "hole_mass_mₑ": 3.2, "hole_masses_by_direction_mₑ": {"in the ab plane": 2.7, "along c": 4.9}, "hole_density_of_states_mass_mₑ": 5.5, "effective_density_of_valence_states_at_300_K_per_cm3": 3.2e+20, "valence_top_at": "Γ", "distance_to_the_next_valence_band_eV": 0.0}, "structure": {"cell": {"a": 4.477, "c": 45.223}, "sites": [["Sr", "6c", 0, 0, 0.12], ["Sr", "6c", 0, 0, 0.3858], ["P", "6c", 0, 0, 0.2471], ["I", "3a", 0, 0, 0], ["Br", "3b", 0, 0, 0.5]], "relaxed_in": "r²SCAN+rVV10", "starting_structure": "a calculated one, made by putting other elements into a structure from the Materials Project or the Crystallography Open Database and relaxing it with the learned potential PET-OMat"}, "ground_state": {"method": "r²SCAN+rVV10", "program": "dft", "energy_above_hull_meV_per_atom": 1, "magnetic_order": "none"}, "notes_on_the_results": {"notes": ["Two bands meet at the valence top, to within 5 meV."]}, "run_times": {"this_property": ["r²SCAN+rVV10 single point with band energies (8 atoms, 49 k-points, bands at 30 k-points): 13 s on 4 vCPUs (Intel Xeon).", "r²SCAN+rVV10 single point with band energies, 5 runs (8 atoms, 49 k-points): from 9 s (bands at 205 k-points) to 11 s (bands at 259 k-points) on 16 vCPUs (Intel Xeon), summing to 50 s.", "BoltzTraP2, band interpolation and Boltzmann transport (8 atoms, 6 bands, 702 irreducible k-points): 16 s on 4 vCPUs (AMD EPYC).", "Together these used 15 vCPU-minutes."]}}